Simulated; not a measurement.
{"series": "on α-cristobalite SiO₂(101) with 4.9 single silanols per nm²: first TaL₅ binds at O–H and loses L as HL; and in this step N₂H₄ replaces the grafted group's L with NHNH₂, releasing HL", "what_changes": "the ligand L", "about": "These values are gathered from the members' own records, and the series may have further members that aren't given here. A pair of members is compared in the methods that have both. The methods disagree on it if two put it in opposite orders, each by more than any stated margin, and it's otherwise too close to tell if one is within that margin. Signs are counted likewise. A percentage is null where the mean size is within the margin. Agreement between methods doesn't show that they're right.", "quantities": [{"quantity": "the adsorption energy, in eV", "methods_and_checks": [{"for": ["Cl"], "about": "Plane-wave PAW DFT on slabs in VASP 6.6.1, with no zero-point terms. A learned potential proposed the structures, r²SCAN+rVV10 converged them, and any other method is a single point on those. This sort of step missed our check against measurements. Against 4 measured apparent activation energies, of silanes with silica's OH and of water with Al–CH₃, with zero-point terms added, r²SCAN+rVV10 was off by 0.27 eV on average (31% of their mean size), and too low in 2. On the same structures the error was 0.26 eV (30%) in HSE06-D3(BJ), 0.28 eV (33%) in rev-vdW-DF2, 0.48 eV (56%) in RPBE. Of 5 differences over 0.3 eV between those cases, r²SCAN+rVV10 had the right sign in 3, and was off by 0.45 eV (55%) on average. One reference was measured in supercritical CO₂, and one is our slope through two measured rates. No barrier of a metal precursor, or on a nitride, was checked. As a rough test of energies, one molecule's ligand exchanges in r²SCAN+rVV10 released this share of a whole cycle's measured heat, which includes the film's condensation: 72% for Al₂O₃. These checks, and any counts of repeated searches, are from calculations in our DFT code, another code. On our DFT code's structures for 81 cases, VASP's barriers and energies differed from that code's by a mean 0.016 eV in r²SCAN+rVV10 (1.4% of their mean size), by 0.009 eV or less in HSE06-D3(BJ) and RPBE (under 1%), and by 0.031 eV in rev-vdW-DF2 (3%). In the 38 quickest of 64 cases that were repeated whole, r²SCAN+rVV10's values differed by a median 0.013 eV (1%). But three of those searches ended with another path or site, and had values up to fourfold, or 1.5 eV, apart. RPBE has no dispersion term, so can put a state that dispersion binds, as it does a large adsorbed molecule, far too high. The methods' agreement is therefore also counted without it."}, {"for": ["NMe₂"], "about": "Plane-wave PAW DFT on slabs in VASP 6.6.1, with no zero-point terms. A learned potential proposed the structures, r²SCAN+rVV10 converged them, and any other method is a single point on those. This sort of step missed our check against measurements. Against 4 measured apparent activation energies, of silanes with silica's OH and of water with Al–CH₃, with zero-point terms added, r²SCAN+rVV10 was off by 0.27 eV on average (31% of their mean size), and too low in 2. On the same structures the error was 0.26 eV (30%) in HSE06-D3(BJ), 0.28 eV (33%) in rev-vdW-DF2, 0.48 eV (56%) in RPBE. Of 5 differences over 0.3 eV between those cases, r²SCAN+rVV10 had the right sign in 3, and was off by 0.45 eV (55%) on average. One reference was measured in supercritical CO₂, and one is our slope through two measured rates. No barrier of a metal precursor, or on a nitride, was checked. As a rough test of energies, one molecule's ligand exchanges in r²SCAN+rVV10 released this share of a whole cycle's measured heat, which includes the film's condensation: 72% for Al₂O₃. These checks, and any counts of repeated searches, are from calculations in our DFT code, another code. On our DFT code's structures for 81 cases, VASP's barriers and energies differed from that code's by a mean 0.016 eV in r²SCAN+rVV10 (1.4% of their mean size), by 0.009 eV or less in HSE06-D3(BJ) and RPBE (under 1%), and by 0.031 eV in rev-vdW-DF2 (3%). In the 38 quickest of 64 cases that were repeated whole, r²SCAN+rVV10's values differed by a median 0.013 eV (1%). But three of those searches ended with another path or site, and had values up to fourfold, or 1.5 eV, apart. RPBE has no dispersion term, so can put a state that dispersion binds, as it does a large adsorbed molecule, far too high. The methods' agreement is therefore also counted without it. A value “on a cluster” is a hybrid's on the slab, corrected to the named method on a cluster that is cut from it, and so isn't independent of that hybrid's."}], "members": [{"member": "Cl", "note": "Its own record lists a doubt. In its adsorbed state a bond of the surface's own has already changed.", "r²SCAN+rVV10": -1.85, "HSE06-D3(BJ)": -1.87, "rev-vdW-DF2": -1.71, "RPBE": -1.11}, {"member": "NMe₂", "note": "Its own record lists a doubt. Its path starts with one bond already parted, for which no saddle was located. Its barrier is out of a deeper well, in which a bond has already changed.", "r²SCAN+rVV10": -0.82, "HSE06-D3(BJ)": -0.64, "rev-vdW-DF2": -0.67, "RPBE": 0.09, "ωB97M-V on a cluster": -0.74}], "agreement": {"margin": 0.03, "all methods but RPBE and ωB97M-V on a cluster": {"on_each_member's_sign": {"agree": 2, "disagree": 0}, "on_each_pair's_order": {"agree": 1, "disagree": 0}}, "all methods": {"on_each_member's_sign": {"agree": 1, "disagree": 1}, "on_each_pair's_order": {"agree": 1, "disagree": 0}}, "HSE06-D3(BJ) against r²SCAN+rVV10": {"on_each_member's_sign": {"agree": 2, "disagree": 0}, "on_each_pair's_order": {"agree": 1, "disagree": 0}, "mean_difference": 0.08, "mean_absolute_difference_as_percent_of_the_mean_size": 7.5, "mean_absolute_difference_in_changes_between_members_as_percent_of_their_mean_size": 19.4}, "rev-vdW-DF2 against r²SCAN+rVV10": {"on_each_member's_sign": {"agree": 2, "disagree": 0}, "on_each_pair's_order": {"agree": 1, "disagree": 0}, "mean_difference": 0.145, "mean_absolute_difference_as_percent_of_the_mean_size": 10.9, "mean_absolute_difference_in_changes_between_members_as_percent_of_their_mean_size": 1.0}, "RPBE against r²SCAN+rVV10": {"on_each_member's_sign": {"agree": 1, "disagree": 1}, "on_each_pair's_order": {"agree": 1, "disagree": 0}, "mean_difference": 0.825, "mean_absolute_difference_as_percent_of_the_mean_size": 61.8, "mean_absolute_difference_in_changes_between_members_as_percent_of_their_mean_size": 16.5}}}, {"quantity": "the reaction energy, in eV", "methods_and_checks": [{"for": ["Cl"], "about": "Plane-wave PAW DFT on slabs in VASP 6.6.1, with no zero-point terms. A learned potential proposed the structures, r²SCAN+rVV10 converged them, and any other method is a single point on those. This sort of step missed our check against measurements. Against 4 measured apparent activation energies, of silanes with silica's OH and of water with Al–CH₃, with zero-point terms added, r²SCAN+rVV10 was off by 0.27 eV on average (31% of their mean size), and too low in 2. On the same structures the error was 0.26 eV (30%) in HSE06-D3(BJ), 0.28 eV (33%) in rev-vdW-DF2, 0.48 eV (56%) in RPBE. Of 5 differences over 0.3 eV between those cases, r²SCAN+rVV10 had the right sign in 3, and was off by 0.45 eV (55%) on average. One reference was measured in supercritical CO₂, and one is our slope through two measured rates. No barrier of a metal precursor, or on a nitride, was checked. As a rough test of energies, one molecule's ligand exchanges in r²SCAN+rVV10 released this share of a whole cycle's measured heat, which includes the film's condensation: 72% for Al₂O₃. These checks, and any counts of repeated searches, are from calculations in our DFT code, another code. On our DFT code's structures for 81 cases, VASP's barriers and energies differed from that code's by a mean 0.016 eV in r²SCAN+rVV10 (1.4% of their mean size), by 0.009 eV or less in HSE06-D3(BJ) and RPBE (under 1%), and by 0.031 eV in rev-vdW-DF2 (3%). In the 38 quickest of 64 cases that were repeated whole, r²SCAN+rVV10's values differed by a median 0.013 eV (1%). But three of those searches ended with another path or site, and had values up to fourfold, or 1.5 eV, apart. RPBE has no dispersion term, so can put a state that dispersion binds, as it does a large adsorbed molecule, far too high. The methods' agreement is therefore also counted without it."}, {"for": ["NMe₂"], "about": "Plane-wave PAW DFT on slabs in VASP 6.6.1, with no zero-point terms. A learned potential proposed the structures, r²SCAN+rVV10 converged them, and any other method is a single point on those. This sort of step missed our check against measurements. Against 4 measured apparent activation energies, of silanes with silica's OH and of water with Al–CH₃, with zero-point terms added, r²SCAN+rVV10 was off by 0.27 eV on average (31% of their mean size), and too low in 2. On the same structures the error was 0.26 eV (30%) in HSE06-D3(BJ), 0.28 eV (33%) in rev-vdW-DF2, 0.48 eV (56%) in RPBE. Of 5 differences over 0.3 eV between those cases, r²SCAN+rVV10 had the right sign in 3, and was off by 0.45 eV (55%) on average. One reference was measured in supercritical CO₂, and one is our slope through two measured rates. No barrier of a metal precursor, or on a nitride, was checked. As a rough test of energies, one molecule's ligand exchanges in r²SCAN+rVV10 released this share of a whole cycle's measured heat, which includes the film's condensation: 72% for Al₂O₃. These checks, and any counts of repeated searches, are from calculations in our DFT code, another code. On our DFT code's structures for 81 cases, VASP's barriers and energies differed from that code's by a mean 0.016 eV in r²SCAN+rVV10 (1.4% of their mean size), by 0.009 eV or less in HSE06-D3(BJ) and RPBE (under 1%), and by 0.031 eV in rev-vdW-DF2 (3%). In the 38 quickest of 64 cases that were repeated whole, r²SCAN+rVV10's values differed by a median 0.013 eV (1%). But three of those searches ended with another path or site, and had values up to fourfold, or 1.5 eV, apart. RPBE has no dispersion term, so can put a state that dispersion binds, as it does a large adsorbed molecule, far too high. The methods' agreement is therefore also counted without it. A value “on a cluster” is a hybrid's on the slab, corrected to the named method on a cluster that is cut from it, and so isn't independent of that hybrid's."}], "members": [{"member": "Cl", "note": "Its own record lists a doubt.", "r²SCAN+rVV10": -0.4, "HSE06-D3(BJ)": -0.54, "rev-vdW-DF2": -0.42, "RPBE": -0.44}, {"member": "NMe₂", "note": "Its own record lists a doubt. Its barrier is out of a deeper well, in which a bond has already changed.", "r²SCAN+rVV10": -0.53, "HSE06-D3(BJ)": -0.53, "rev-vdW-DF2": -0.52, "RPBE": -0.88}], "agreement": {"margin": 0.03, "all methods but RPBE": {"on_each_member's_sign": {"agree": 2, "disagree": 0}, "on_each_pair's_order": {"agree": 0, "disagree": 0, "too_close_to_tell": 1}}, "all methods": {"on_each_member's_sign": {"agree": 2, "disagree": 0}, "on_each_pair's_order": {"agree": 0, "disagree": 0, "too_close_to_tell": 1}}, "HSE06-D3(BJ) against r²SCAN+rVV10": {"on_each_member's_sign": {"agree": 2, "disagree": 0}, "on_each_pair's_order": {"agree": 0, "disagree": 0, "too_close_to_tell": 1}, "mean_difference": -0.07, "mean_absolute_difference_as_percent_of_the_mean_size": 15.1, "mean_absolute_difference_in_changes_between_members_as_percent_of_their_mean_size": 107.7}, "rev-vdW-DF2 against r²SCAN+rVV10": {"on_each_member's_sign": {"agree": 2, "disagree": 0}, "on_each_pair's_order": {"agree": 1, "disagree": 0}, "mean_difference": -0.005, "mean_absolute_difference_as_percent_of_the_mean_size": 3.2, "mean_absolute_difference_in_changes_between_members_as_percent_of_their_mean_size": 23.1}, "RPBE against r²SCAN+rVV10": {"on_each_member's_sign": {"agree": 2, "disagree": 0}, "on_each_pair's_order": {"agree": 1, "disagree": 0}, "mean_difference": -0.195, "mean_absolute_difference_as_percent_of_the_mean_size": 41.9, "mean_absolute_difference_in_changes_between_members_as_percent_of_their_mean_size": 238.5}}}]}